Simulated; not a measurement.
{"formula": "Rb2Na2CdP2", "space_group": "R-3m", "property": "effective masses", "method": {"name": "r²SCAN+rVV10 without spin–orbit coupling or phonons, as the bare bands' conductivity masses, averaged over each edge's carriers at 300 K", "program": "The DFT code and BoltzTraP2 26.3.1", "known_error": "In our tests against HSE06 with spin–orbit coupling, r²SCAN's mean masses were 8% off for the electrons of 12 semiconductors and 13% off for the holes of nine, which were mostly too light."}, "notes": ["A carrier's mass is the harmonic mean over directions.", "The distance to the next band is the least at one k-point, among the states within 0.1 eV of the edge.", "Spin–orbit coupling splits a degenerate valence top, and can make the holes' density-of-states mass lighter."], "caution": "The crystal's structure or ground state is in some doubt; see the notes after the results.", "structure": {"cell": {"a": 5.254, "c": 28.908}, "sites": [["Rb", "6c", 0, 0, 0.2044], ["Na", "6c", 0, 0, 0.3913], ["Cd", "3a", 0, 0, 0], ["P", "6c", 0, 0, 0.0824]], "relaxed_in": "r²SCAN+rVV10", "starting_structure": "a calculated one, made by putting other elements into a structure from the Materials Project or the Crystallography Open Database and relaxing it with the learned potential PET-OMat"}, "values": {"electron_mass_mₑ": 0.28, "electron_masses_by_direction_mₑ": {"in the ab plane": 0.28, "along c": 0.29}, "electron_density_of_states_mass_mₑ": 0.27, "effective_density_of_conduction_states_at_300_K_per_cm3": 3.6e+18, "conduction_bottom_at": "Γ", "distance_to_the_next_conduction_band_eV": 2.09, "hole_mass_mₑ": 2.4, "hole_masses_by_direction_mₑ": {"in the ab plane": 2.9, "along c": 1.8}, "hole_density_of_states_mass_mₑ": 10, "effective_density_of_valence_states_at_300_K_per_cm3": 8e+20, "valence_top_at": "Γ", "distance_to_the_next_valence_band_eV": 0.0}, "ground_state": {"method": "r²SCAN+rVV10", "program": "dft", "energy_above_hull_meV_per_atom": 60, "magnetic_order": "none"}, "notes_on_the_results": {"notes": ["Two bands meet at the valence top, to within 5 meV.", "The remaining notes are on the crystal's structure and ground state.", "At its size, the gap in r²SCAN+rVV10 is typically 20 to 40% too narrow, by our tests, and can be under half the real one."]}, "run_times": {"this_property": ["r²SCAN+rVV10 single point with band energies, 3 runs (7 atoms, 49 k-points): from 5 s (bands at 29 k-points) to 10 s (bands at 1 k-point) on 4 vCPUs, summing to 21 s.", "r²SCAN+rVV10 single point with band energies, 4 runs (7 atoms, 49 k-points): from 7 s (bands at 251 k-points) to 10 s (bands at 320 k-points) on 16 vCPUs (Intel Xeon), summing to 32 s.", "BoltzTraP2, band interpolation and Boltzmann transport (7 atoms, 3 bands, 493 irreducible k-points): 14 s on 4 vCPUs (Intel Xeon).", "Together these used 11 vCPU-minutes."]}}